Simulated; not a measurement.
{"formula": "RbCrIO6", "space_group": "C2", "property": "Bader charges", "method": {"name": "r²SCAN, with Bader's analysis of the density", "program": "our DFT code", "known_error": "In our tests on over 100 crystals, our DFT code's and VASP's mean charges of an element differed by 0.01 e in the median, and by about 0.3 e at most, in perchlorates, where our DFT code's match a calculation with all the electrons."}, "notes": ["Sites are numbered by element in the order of the structure's list, and are given only where an element's atoms differ by 0.05 e or more.", "A Bader charge is not an oxidation state: in a salt it's usually smaller, and in an alloy it also counts how the atoms share the space.", "Our own script averages the atoms' charges, and gives any maximum of the density on a bond between two like atoms of a non-metal or metalloid to those atoms.", "The values leave out spin–orbit coupling.", "The remaining notes are on the crystal's structure and ground state.", "r²SCAN can choose the wrong magnetic order, or give one to a crystal that really has none."], "caution": "The crystal's structure or ground state is in some doubt; see the notes after the results.", "structure": {"cell": {"a": 5.165, "b": 8.669, "c": 6.369, "beta": 91.27}, "sites": [["Rb", "2a", 0, 0, 0], ["Cr", "2b", 0, 0.6754, 0.5], ["I", "2b", 0, 0.3318, 0.5], ["O", "4c", 0.1123, 0.4971, 0.6684], ["O", "4c", 0.189, 0.1921, 0.6681], ["O", "4c", 0.1979, 0.8023, 0.6698]], "relaxed_in": "r²SCAN", "starting_structure": "a calculated one from the Alexandria database"}, "values": {"mean_charges_e": {"Rb": 0.92, "Cr": 2.06, "I": 3.56, "O": -1.09}, "charges_of_unlike_sites_e": {"O1": -1.1, "O2": -1.11, "O3": -1.05}, "mean_basin_volumes_Å3": {"Rb": 27.0, "Cr": 6.9, "I": 8.8, "O": 15.3}}, "ground_state": {"method": "r²SCAN", "program": "our DFT code", "energy_above_hull_meV_per_atom": 67, "magnetic_order": "antiferromagnetic"}, "notes_on_the_results": {"notes": ["The basins leave out 5% of the cell, where the density is under 0.001 electrons per bohr³.", "The remaining notes are on the crystal's structure and ground state.", "Without a U, the gap in r²SCAN of a compound with moments on an open d shell can be several times too narrow."]}, "run_times": {"this_property": ["Our DFT code, r²SCAN single point with Bader charges (18 atoms, 144 k-points, spin-polarised): 50 s on 16 vCPUs (AMD EPYC)."]}}